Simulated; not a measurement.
{"formula": "Ho2Cu2O2SeS", "space_group": "P4mm", "property": "refractive index and optical absorption", "method": {"name": "r²SCAN by independent particles, moved to HSE06's gap, without excitons, local fields, phonons or spin–orbit coupling", "program": "our DFT code", "known_error": "We have no test with 4f electrons held in the core, and in our tests on 54 other crystals with direct gaps over 1.2 eV, it missed the refractive index measured below the gap by 3% on average."}, "notes": ["The 4f electrons of Ho are held in the core, so every transition from or to them is missing, and the real crystal can absorb light below these onsets.", "The onsets share the error of HSE06's gap. In our tests on 80 compounds of Cu or Ag, HSE06 missed the measured gap by 0.35 eV on average, and was usually too narrow.", "The remaining notes are on the crystal's structure and ground state.", "Ho is calculated as trivalent, with its 4f electrons held in the core, so their moment and levels are left out. Its PAW file is pslibrary's, regenerated with an added f projector that was set by agreement with VASP.", "r²SCAN puts Cu's and Ag's filled d levels too high, so such a compound's gap is typically 0.6 to 1.1 eV too narrow, and can close."], "structure": {"cell": {"a": 3.815, "c": 8.521}, "sites": [["Ho", "1a", 0, 0, 0], ["Ho", "1b", 0.5, 0.5, 0.2624], ["Cu", "2c", 0.5, 0, 0.6543], ["O", "2c", 0.5, 0, 0.1311], ["Se", "1a", 0, 0, 0.4577], ["S", "1b", 0.5, 0.5, 0.8166]], "relaxed_in": "r²SCAN", "starting_structure": "a calculated one from the Open Quantum Materials Database"}, "values": {"refractive_index_at_long_wavelengths": 2.54, "electronic_permittivity": 6.45, "refractive_index_at_589_nm": 2.7, "refractive_index_at_589_nm_by_polarisation": {"across c": 2.74, "along c": 2.6}, "birefringence_at_long_wavelengths": 0.096, "birefringence_at_589_nm": 0.144, "abbe_number": null, "onset_of_direct_absorption_at_1_per_μm_eV": 2.54, "onset_above_band_gap_eV": 0.05, "onset_of_direct_absorption_at_10_per_μm_eV": 3.63, "direct_absorption_at_589_nm_per_μm": 0, "efficiency_of_an_ideal_solar_cell_0.5_μm_thick_by_direct_absorption_percent": 11.0}, "ground_state": {"method": "r²SCAN", "program": "our DFT code", "energy_above_hull_meV_per_atom": 43, "magnetic_order_without_4f_moments": "none"}, "notes_on_the_results": {"notes": ["Every transition is moved up by 0.69 eV, which makes the least direct gap 2.49 eV, as in HSE06. That is also its band gap.", "The transition across r²SCAN's least direct gap, at Γ, is allowed: its Kane energy 2|p|²/m is 2.10 eV, as a mean over polarisations (3.2 across c and 0.00 along c). That is summed over the 2 transitions within about 0.03 eV of the lowest.", "Some polarisation reaches 1 per μm at 2.52 eV, and at 3.17 eV all of them do, a spread of 0.65 eV. By axis, it is first reached at 2.52 eV across c and 3.17 eV along c.", "Up to 9 eV, the mean ε₂, smoothed by 0.1 eV, has peaks of 6.2 at 4.3 eV, 8.1 at 5.1 eV, 7.6 at 6.0 eV and 10 at 7.3 eV.", "The mean index rises by 0.1814 from 656 to 486 nm, for an Abbe number of 9.4, which doesn't count, since the crystal absorbs at or near those wavelengths.", "Sunlight (AM1.5G) offers 6.3 mA/cm² above the band gap of 2.49 eV, of which a film 500 nm thick on a mirror, with no reflection at its front, absorbs 5.5. With only the radiative loss of a perfect absorber with that gap, a film's efficiency would be 11.0%."]}, "run_times": {"this_property": ["Our DFT code, HSE06 single point with band energies (8 atoms, 72 k-points, bands at 1 k-point): 34 s on 16 vCPUs (Intel Xeon).", "Our DFT code, r²SCAN single point with independent-particle optics (8 atoms, 128 k-points, 84 bands, k·p interpolation between the k-points): 49 s on 4 vCPUs (Intel Xeon).", "Our DFT code, r²SCAN single point with independent-particle optics (8 atoms, 128 k-points, 1 k-point for the optics, 23 empty bands): 18 s on 4 vCPUs (Intel Xeon).", "Together these used 14 vCPU-minutes."]}}